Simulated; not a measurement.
{"formula": "CrTaSe4", "space_group": "P2/m", "property": "band gap", "method": {"name": "HSE06, without phonons or spin–orbit coupling", "program": "dft", "known_error": "In our tests HSE06 left no gap in two magnets that are measured to have one of about 1 eV or more."}, "notes": ["The calculation keeps the crystal's symmetry, so it could miss a gap that needs orbitals or charges to order, or atoms to pair.", "The remaining notes are on the crystal's structure and ground state.", "Without a U, r²SCAN+rVV10 can turn an insulating sulfide or selenide with moments into a metal, as r²SCAN did GaV₄S₈ in our tests, though most such metals had no gap in HSE06 either.", "r²SCAN+rVV10 can give a metal moments that are too large, or that the real one lacks, and can choose the wrong order."], "structure": {"cell": {"a": 6.076, "b": 3.547, "c": 6.61, "beta": 107.49}, "sites": [["Cr", "1a", 0, 0, 0], ["Ta", "1e", 0.5, 0.5, 0], ["Se", "2m", 0.2469, 0, 0.7524], ["Se", "2n", 0.2399, 0.5, 0.2399]], "relaxed_in": "r²SCAN+rVV10", "starting_structure": "a calculated one from the Alexandria database"}, "values": {"band_gap_eV": 0.0}, "ground_state": {"method": "r²SCAN+rVV10", "program": "dft", "energy_above_hull_meV_per_atom": 0, "band_gap_eV": 0.0, "band_gap_with_spin_orbit_eV": 0.0, "magnetic_order": "antiferromagnetic"}, "notes_on_the_results": {"notes": ["The valence and conduction bands overlap, by at least 0.33 eV."]}, "run_times": {"this_property": ["HSE06 single point with band energies (12 atoms, 70 k-points, bands at 12 k-points, spin-polarised): 78 s on 16 vCPUs (AMD EPYC).", "HSE06 single point with band energies (12 atoms, 70 k-points, bands at 12 k-points, spin-polarised): 77 s on 32 vCPUs (AMD EPYC).", "PBEsol+U single point, 6 runs (12 atoms, 8 k-points, spin-polarised): 7 to 11 s each on 4 vCPUs (AMD EPYC), summing to 56 s.", "PBEsol+U search for the lowest filling of the orbitals (12 atoms, 8 k-points, spin-polarised, light settings): 10 s on 4 vCPUs (AMD EPYC).", "Together these used 66 vCPU-minutes."]}}